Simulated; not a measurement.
{"material": "amorphous Ti₅₃Nb₃₇La₁₀ oxide", "nominal_atomic_percent": {"La": 3.19, "Nb": 11.8, "O": 68.1, "Ti": 16.91}, "how_its_cells_were_made": "The learned potential PET-MAD-S 1.6 cooled 6 melts of about 100 atoms (starting temperature 3300 to 3900 K) at 73 to 86 K/ps, with its pressure corrected to DFT's, to 45% of their starting temperature, and then to 300 K in a few ps. VASP, in r²SCAN+rVV10 without spin, then relaxed each glass's atoms and volume at 0 K. Springs kept the hot anions from pairing. So fast a quench leaves more disorder than a real glass has, and the composition may really crystallise or unmix.", "cell": "Number 6 of 6. One cell's values scatter about the glass's.", "atoms_in_the_cell": {"La": 3, "Nb": 13, "O": 71, "Ti": 17}, "structure": {"method": "A learned potential's quench, last relaxed in r²SCAN+rVV10 by our DFT code.", "cubic_cell_side_angstrom": 11.069, "positions_angstrom": {"La": [[6.13, 9.68, 8.33], [2.69, 0.35, 0.56], [1.68, 8.62, 8.91]], "Nb": [[0.88, 8.78, 2.07], [7.71, 7.66, 6.07], [6.29, 10.75, 0.73], [0.08, 2.62, 1.58], [8.2, 1.93, 5.48], [9.97, 7.18, 0.32], [2.61, 1.44, 8.09], [8.11, 4.06, 0.21], [3.77, 8.07, 0.72], [0.7, 7.55, 5.75], [4.3, 9.22, 5.48], [0.55, 2.27, 5.19], [9.98, 10.92, 10.66]], "O": [[3.64, 7.76, 10.03], [1.93, 9.1, 0.4], [0.28, 3.59, 10.71], [2.78, 4.95, 0.38], [2.25, 2.97, 4.65], [8.67, 3.58, 9.6], [10.85, 2.28, 3.37], [2.57, 7.51, 2.23], [9.94, 2.11, 6.26], [4.93, 3.54, 0.71], [8.2, 8.96, 7.17], [6.21, 9.08, 10.67], [1.32, 6.31, 4.31], [5.94, 8.04, 6.27], [1.61, 1.25, 6.55], [3.43, 3.4, 7.13], [7.79, 5.94, 7.18], [5.89, 3.34, 8.8], [5.72, 0.45, 9.95], [3.55, 5.55, 5.46], [4.59, 2.81, 3.15], [6.88, 5.43, 10.43], [8.13, 10.78, 0.06], [5.83, 10.39, 4.95], [2.69, 8.17, 5.09], [10.39, 9.21, 1.07], [8.28, 3.98, 5.57], [0.4, 8.71, 4.03], [2.33, 11.02, 9.17], [1.7, 10.35, 2.72], [4.37, 9.81, 1.07], [9.95, 6.81, 5.86], [7.0, 2.37, 0.25], [0.77, 4.38, 2.2], [1.69, 6.72, 7.09], [7.03, 4.2, 2.01], [8.58, 7.83, 10.31], [1.2, 2.66, 8.67], [3.66, 5.08, 3.1], [7.0, 1.6, 6.82], [10.34, 4.43, 7.87], [9.92, 1.29, 9.44], [0.28, 7.12, 10.27], [4.96, 1.16, 1.05], [0.84, 9.27, 6.49], [0.21, 0.8, 0.72], [6.86, 6.14, 4.17], [9.28, 5.12, 3.36], [6.64, 9.36, 2.23], [11.01, 4.26, 5.17], [6.9, 0.64, 2.39], [7.78, 8.52, 4.26], [5.45, 3.5, 5.57], [8.47, 0.28, 4.64], [10.69, 9.77, 9.52], [0.25, 0.41, 4.7], [4.0, 9.32, 7.29], [3.42, 2.4, 9.88], [3.21, 10.68, 4.95], [10.94, 6.99, 2.13], [4.79, 7.85, 3.88], [7.29, 2.6, 3.84], [2.18, 2.5, 1.34], [4.83, 5.64, 7.86], [5.38, 7.14, 1.29], [6.37, 7.35, 8.98], [2.24, 5.11, 8.92], [4.44, 1.08, 7.52], [9.38, 2.85, 1.19], [7.85, 7.14, 1.57], [9.46, 5.37, 0.48]], "Ti": [[5.36, 2.62, 7.17], [6.89, 7.37, 10.9], [0.0, 5.47, 3.3], [9.7, 4.93, 6.33], [3.43, 3.87, 1.67], [5.37, 2.28, 10.34], [3.29, 6.75, 3.92], [1.43, 10.21, 4.71], [10.45, 3.03, 9.15], [3.88, 3.82, 4.66], [7.66, 4.55, 3.78], [3.18, 5.24, 7.34], [6.51, 5.64, 8.53], [7.18, 10.34, 3.79], [2.09, 3.86, 10.13], [6.65, 7.51, 2.84], [6.12, 2.45, 2.17]]}}, "density": {"method": "The volume that VASP's r²SCAN+rVV10 gave after the learned potential's quench.", "known_error": "It was 4% from the measured density (root mean square) in 45 oxide glasses and dense films.", "g_per_cm3": 4.38}, "thermal_conductivity": {"method": "Calculated by the harmonic theory of Allen and Feldman, in r²SCAN+rVV10 without spin, by our plane-wave PAW DFT code. That relaxed the cell's atoms again at its volume, to 0.003 eV/Å, and found its force constants by perturbation theory, at 500 eV and Γ. They were interpolated to 4×4×4 wavevectors, with the long-ranged forces of the Born charges. A mode's diffusivity sums its couplings to the others by the heat flux, and we gave that sum's delta function a Gaussian's standard deviation of 1.1 meV, which is four spacings of the lower half of the modes. The modes have Bose–Einstein statistics, and the structure is frozen at every temperature. Anharmonicity, the long free paths of sound waves, any electrons' heat and a film's interfaces are left out.", "known_error": "It usually reads low, and it failed its check on films. For about 55 bulk oxide glasses at room temperature, it gave a median 0.8 of the measured value, and 0.65 to 1.1 for eight in ten. About a quarter of those were measured as diffusivities, which we multiplied by our own heat capacities. For 19 oxide and nitride films the median was 0.8 too, but that range was 0.5 to 1.6, and it predicted the changes between one laboratory's films no better than assuming none. In–Zn and In–Ga–Zn oxides read 0.45 to 0.75, and no oxide of Hf or Zr could be checked. Other temperatures are nearly unchecked, and the cold values can be much lower still, as Si₃N₄'s was at 100 K.", "at_300_k_w_per_m_k": 0.862, "along_x_y_and_z_at_300_k_w_per_m_k": [0.889, 0.842, 0.854], "by_temperature_w_per_m_k": {"100 K": 0.407, "150 K": 0.577, "200 K": 0.703, "250 K": 0.794, "300 K": 0.862, "400 K": 0.948, "500 K": 0.997, "600 K": 1.03}}, "dielectric_response": {"method": "Perturbation theory in r²SCAN+rVV10 by our DFT code, on a shifted 2×2×2 mesh, with the ions' part from the harmonic modes at Γ. One soft mode can dominate that part in a cell.", "known_error": "These weren't themselves checked against measurements. In 356 oxide cells both constants were a median 2% above those of a method in VASP, whose static constant erred by about 25% against measured oxides. That one was 1.6 to 1.8 times too high for five of nine films with much La or Zr, and only 0.4 to 0.6 of the four highest measured constants, those of Nb₂O₅, SrTa₂O₆, LaLuO₃ and a bismuth borate.", "electronic_dielectric_constant": 4.89, "static_dielectric_constant": 25.7, "mean_born_charges_e": {"La": 4.61, "Nb": 6.2, "O": -2.55, "Ti": 5.09}}, "run_times": ["r²SCAN+rVV10 relaxation, perturbation theory with a field and Allen–Feldman sums in our DFT code (104 atoms): 640 s on 16 vCPUs (AMD EPYC)."]}